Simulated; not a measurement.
{"formula": "Co8PdS8", "space_group": "Fm-3m", "property": "magnetic moments under pressure", "method": {"name": "r²SCAN, from cells of slightly less and more volume with the shape and atoms relaxed, at 0 K", "program": "dft", "known_error": "In our tests of r²SCAN on three strongly magnetic metals, the net moment's fall with pressure was within 12% of the measured one in two of them, but three times too small in YFe₂, and in 29 crystals whose d ln m/d ln V was 1 or more, another meta-GGA found no magnetic order in half, and typically differed by a factor of two in the rest."}, "caution": "The crystal's structure or ground state is in some doubt; see the notes after the results.", "structure": {"cell": {"a": 9.933}, "sites": [["Co", "32f", 0.3736, 0.3736, 0.3736], ["Pd", "4a", 0, 0, 0], ["S", "8c", 0.25, 0.25, 0.25], ["S", "24e", 0.2493, 0, 0]], "relaxed_in": "r²SCAN", "starting_structure": "a calculated one from the Open Quantum Materials Database"}, "values": {"log_moment_slope_with_log_volume": 15.3, "hydrostatic_bulk_modulus_GPa": 88.2}, "ground_state": {"method": "r²SCAN", "program": "dft", "energy_above_hull_meV_per_atom": 53, "magnetic_order": "antiferromagnetic", "kind_of_order_is_decided_in_this_method": false}, "notes_on_the_results": {"notes": ["With 2% less and more volume (steps of 0.02 in ln V), and the shape and atoms relaxed, in the same magnetic order, the pressure changes by +1.90 and −1.63 GPa, which is a bulk modulus of 88.2 GPa.", "The integral of the spin density's size, which is 0.30 μB per atom, changes by −33.11% when squeezed and by +27.92% when stretched, so d ln m/d ln V is 15.26.", "The remaining notes are on the crystal's structure and ground state.", "The magnetic order is undecided, since the lowest states are too close to rank with confidence. DFT often gives a metal weak moments that the real one lacks, so this one's may not be real."]}, "run_times": {"this_property": ["r²SCAN relaxation in a fixed cell, 6 runs (17 atoms, 7×7×7 k-mesh, spin-polarised): from 36 s (2 steps) to 73 s (4 steps) on 16 vCPUs (AMD EPYC), summing to 5.1 min."]}}